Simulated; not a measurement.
{"series": "Reduction of Mo(VI) with n × chloride, at a net charge of −1, to Mo(V), with no proton", "what_changes": "the number of ligands, n", "about": "These values are gathered from the members' own records, and the series may have further members that aren't given here. A pair of members is compared in the methods that have both. The methods disagree on it if two put it in opposite orders, each by more than any stated margin, and it's otherwise too close to tell if one is within that margin. Signs are counted likewise. A percentage is null where the mean size is within the margin. Agreement between methods doesn't show that they're right.", "quantities": [{"quantity": "standard potential against the hydrogen electrode, in V, with 12 outer waters", "methods_and_checks": ["Single points in def2-TZVPD and SMD water, with any CCSD(T) in a local approximation (DLPNO) and near its basis limit, on B3LYP-D4's structures and vibrations of the lowest forms that a learned potential proposed, at 25 °C. Any CCSD(T) has ωB97M-V's outer waters. All methods share their arrangements, which scatter by about 6 kJ/mol a solute, so small differences between members may be chance. Against 76 potentials that were measured, or follow from measured constants, ωB97M-V's values with 12 outer waters were 0.20 V off on average (34% of their mean size), with a mean error of +0.12. The other methods' average misses were: PBE0-D3(BJ) 0.19, r²SCAN-D4 0.31, CCSD(T) 0.08 (on 12). Between like-charged cases that differ only in the ion or the ligand, the 104 changes were off by 35% of their measured mean size, and 96% of the 83 of 0.2 V or more had the right sign. Within one oxidation state, the 46 changes were off by 14% of their measured mean size, and 100% of the 35 of 0.2 V or more had the right sign. The check of ωB97M-V, whose marks were 0.3 V, 50% and 85%, was passed."], "members": [{"member": "n = 1", "note": "[MoO₃Cl]⁻ + H₂O + e⁻ ⇌ [MoO₂Cl(OH)₂]²⁻.", "ωB97M-V": -0.3, "PBE0-D3(BJ)": -0.41, "r²SCAN-D4": -0.59}, {"member": "n = 2", "note": "[MoO₂Cl₂(OH)(H₂O)]⁻ + e⁻ ⇌ [MoOCl₂(OH)₃]²⁻.", "ωB97M-V": 0.15, "PBE0-D3(BJ)": 0.04, "r²SCAN-D4": -0.26}], "agreement": {"margin": 0.05, "all methods": {"on_each_member's_sign": {"agree": 1, "disagree": 1}, "on_each_pair's_order": {"agree": 1, "disagree": 0}}, "PBE0-D3(BJ) against ωB97M-V": {"on_each_member's_sign": {"agree": 1, "disagree": 0, "too_close_to_tell": 1}, "on_each_pair's_order": {"agree": 1, "disagree": 0}, "mean_difference": -0.11, "mean_absolute_difference_as_percent_of_the_mean_size": 48.9, "mean_absolute_difference_in_changes_between_members_as_percent_of_their_mean_size": 0.0}, "r²SCAN-D4 against ωB97M-V": {"on_each_member's_sign": {"agree": 1, "disagree": 1}, "on_each_pair's_order": {"agree": 1, "disagree": 0}, "mean_difference": -0.35, "mean_absolute_difference_as_percent_of_the_mean_size": 155.6, "mean_absolute_difference_in_changes_between_members_as_percent_of_their_mean_size": 26.7}}}, {"quantity": "standard potential against the hydrogen electrode, in V, with no outer waters", "methods_and_checks": ["Single points in def2-TZVPD and SMD water, with any CCSD(T) in a local approximation (DLPNO) and near its basis limit, on B3LYP-D4's structures and vibrations of the lowest forms that a learned potential proposed, at 25 °C. Each species' form was chosen by ωB97M-V, allowing for outer waters, and so needn't be its lowest without them, or in another method. Against 76 potentials that were measured, or follow from measured constants, ωB97M-V's values with no outer waters were 0.47 V off on average (83% of their mean size), with a mean error of +0.43. The other methods' average misses were: PBE0-D3(BJ) 0.36, r²SCAN-D4 0.27, LC-ωPBE-D3(BJ) 0.44, CCSD(T) 0.29 (on 12). Between like-charged cases that differ only in the ion or the ligand, the 104 changes were off by 29% of their measured mean size, and 99% of the 83 of 0.2 V or more had the right sign. Within one oxidation state, the 46 changes were off by 18% of their measured mean size, and 100% of the 35 of 0.2 V or more had the right sign. The check of ωB97M-V, whose marks were 0.3 V, 50% and 85%, was missed."], "members": [{"member": "n = 1", "note": "[MoO₃Cl]⁻ + H₂O + e⁻ ⇌ [MoO₂Cl(OH)₂]²⁻.", "ωB97M-V": -0.7, "PBE0-D3(BJ)": -1.05, "r²SCAN-D4": -1.24, "LC-ωPBE-D3(BJ)": -0.84}, {"member": "n = 2", "note": "[MoO₂Cl₂(OH)(H₂O)]⁻ + e⁻ ⇌ [MoOCl₂(OH)₃]²⁻.", "ωB97M-V": -0.18, "PBE0-D3(BJ)": -0.47, "r²SCAN-D4": -0.71, "LC-ωPBE-D3(BJ)": -0.28}], "agreement": {"margin": 0.05, "all methods": {"on_each_member's_sign": {"agree": 2, "disagree": 0}, "on_each_pair's_order": {"agree": 1, "disagree": 0}}, "PBE0-D3(BJ) against ωB97M-V": {"on_each_member's_sign": {"agree": 2, "disagree": 0}, "on_each_pair's_order": {"agree": 1, "disagree": 0}, "mean_difference": -0.32, "mean_absolute_difference_as_percent_of_the_mean_size": 72.7, "mean_absolute_difference_in_changes_between_members_as_percent_of_their_mean_size": 11.5}, "r²SCAN-D4 against ωB97M-V": {"on_each_member's_sign": {"agree": 2, "disagree": 0}, "on_each_pair's_order": {"agree": 1, "disagree": 0}, "mean_difference": -0.535, "mean_absolute_difference_as_percent_of_the_mean_size": 121.6, "mean_absolute_difference_in_changes_between_members_as_percent_of_their_mean_size": 1.9}, "LC-ωPBE-D3(BJ) against ωB97M-V": {"on_each_member's_sign": {"agree": 2, "disagree": 0}, "on_each_pair's_order": {"agree": 1, "disagree": 0}, "mean_difference": -0.12, "mean_absolute_difference_as_percent_of_the_mean_size": 27.3, "mean_absolute_difference_in_changes_between_members_as_percent_of_their_mean_size": 7.7}}}]}